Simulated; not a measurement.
{"formula": "Y2CuAuO4", "space_group": "P-6m2", "property": "infrared spectrum", "method": {"name": "r²SCAN, from the harmonic vibrations at Γ and the Born charges", "program": "dft", "known_error": "In our tests of r²SCAN on 200 measured infrared and Raman lines of 41 crystals, half of the frequencies were within 1.6% and nine in ten within 7%, soft ones worst, but no intensity was compared with a measurement."}, "notes": ["By symmetry, the optical modes are 3A1′ + 3E″, seen in Raman spectra alone; 4A2″, seen in infrared spectra alone; and 4E′, seen in both Raman and infrared spectra.", "Only a few kinds of bond are examined in naming a mode's motion, so it may also stretch others.", "The lines are at their harmonic, transverse frequencies. Stability away from Γ wasn't calculated. Intensities are areas, averaged over directions and for a mole of the formula as it's written. A relative one has the largest as 100, and is null where symmetry forbids the line. Brackets give the direction of the field that is absorbed. Only the main shares of the kinetic energy are given.", "The values leave out spin–orbit coupling.", "The remaining notes are on the crystal's structure and ground state.", "r²SCAN binds monovalent Cu in oxides too weakly against divalent Cu and the metal, by about 0.1 eV for each Cu atom in our test against measurement. So it makes Cu₂O unstable against CuO and Cu, though the real one is stable.", "r²SCAN puts Cu's and Ag's filled d levels too high, so such a compound's gap is typically 0.8 to 1.5 eV too narrow, and can close."], "values": {"infrared_active_lines": 8, "strongest_line_cm-1": 333, "its_intensity_km_per_mol": 2649, "total_intensity_km_per_mol": 4759, "highest_polar_longitudinal_frequency_cm-1": 729, "lines": [{"frequency_cm-1": 33, "symmetry": "E″", "relative_intensity": null, "raman_active": true, "kinetic_energy": "Y 75%, O 25%"}, {"frequency_cm-1": 78, "symmetry": "E′ (⊥ c)", "relative_intensity": 0, "raman_active": true, "kinetic_energy": "Au 59%, Y 19%, Cu 18%"}, {"frequency_cm-1": 122, "symmetry": "E′ (⊥ c)", "relative_intensity": 3, "raman_active": true, "kinetic_energy": "Cu 67%, Y 29%"}, {"frequency_cm-1": 154, "symmetry": "A2″ (∥ c)", "relative_intensity": 0, "raman_active": false, "kinetic_energy": "Au 53%, Y 21%, Cu 19%"}, {"frequency_cm-1": 189, "symmetry": "A1′", "relative_intensity": null, "raman_active": true, "kinetic_energy": "Y 95%"}, {"frequency_cm-1": 236, "symmetry": "A2″ (∥ c)", "relative_intensity": 11, "raman_active": false, "kinetic_energy": "Cu 45%, Y 43%"}, {"frequency_cm-1": 301, "symmetry": "E″", "relative_intensity": null, "raman_active": true, "kinetic_energy": "O 75%, Y 25%"}, {"frequency_cm-1": 333, "symmetry": "E′ (⊥ c)", "relative_intensity": 100, "raman_active": true, "kinetic_energy": "O 82%, Y 16%"}, {"frequency_cm-1": 374, "symmetry": "E″", "relative_intensity": null, "raman_active": true, "kinetic_energy": "O 100%"}, {"frequency_cm-1": 398, "symmetry": "E′ (⊥ c)", "relative_intensity": 1, "raman_active": true, "kinetic_energy": "O 99%"}, {"frequency_cm-1": 569, "symmetry": "A2″ (∥ c)", "relative_intensity": 60, "raman_active": false, "kinetic_energy": "O 84%"}, {"frequency_cm-1": 653, "symmetry": "A1′", "relative_intensity": null, "raman_active": true, "kinetic_energy": "O 96%"}, {"frequency_cm-1": 677, "symmetry": "A1′", "relative_intensity": null, "raman_active": true, "kinetic_energy": "O 98%", "motion": "stretches Cu–O"}, {"frequency_cm-1": 715, "symmetry": "A2″ (∥ c)", "relative_intensity": 2, "raman_active": false, "kinetic_energy": "O 85%", "motion": "stretches Cu–O"}]}, "structure": {"cell": {"a": 3.545, "c": 11.691}, "sites": [["Y", "2g", 0, 0, 0.2421], ["Cu", "1c", "1/3", "2/3", 0], ["Au", "1f", "2/3", "1/3", 0.5], ["O", "2h", "1/3", "2/3", 0.1546], ["O", "2i", "2/3", "1/3", 0.3272]], "relaxed_in": "r²SCAN", "starting_structure": "a calculated one from the Open Quantum Materials Database"}, "ground_state": {"method": "r²SCAN", "program": "dft", "energy_above_hull_meV_per_atom": 95, "magnetic_order": "none"}, "notes_on_the_results": {"notes": ["The Born charges, as means over directions and each element's atoms, are 4.01 for Y, 0.44 for Cu, 0.41 for Au and −2.22 for O. A line's dipole needn't follow from the mean Born charges, since their principal values run from −0.06 to 1.44 for Cu and from −0.28 to 1.79 for Au."]}, "run_times": {"this_property": ["r²SCAN DFPT Γ-point phonons, permittivity and Born charges with their ground state (8 atoms, 192 k-points, further k-points of its own for the field's response): 48 s on 16 vCPUs (Intel Xeon)."]}}